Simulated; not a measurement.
{"material": "amorphous Sc₀.₈Zr₀.₂O₀.₉₇N₀.₄₂ on 4H-SiC", "family": "amorphous insulators on GaN and silicon carbide", "design": {"channel": "4H-SiC", "host": "Sc", "guest": "Zr", "share": 0.2, "nitrogen": 0.3}, "what": "one periodic stack of amorphous Sc₀.₈Zr₀.₂O₀.₉₇N₀.₄₂ and 4H-SiC(0001), with two interfaces", "formula": "Sc36Zr9C120H24N22O51Si120", "method": "Quenched from the melt with the learned potential PET-MAD, and partly relaxed in r²SCAN with the channel's inner planes held. The barriers use this stack's line-up, HSE06 edges for the channel, and dielectric-dependent PBE0 edges for the vibrating glass. The channel is two mirrored halves, whose backs are capped with hydrogen and face each other across a gap.", "check_against_measurements": {"summary": "Barriers for holes were compared with 18 photoemission values from three groups, mostly of simple oxides on GaN. A change of insulator within one group's values was 0.63 eV off, against 1.03 eV for predicting no change, but among the metal oxides alone it was hardly better than predicting no change. Barriers for electrons failed the same check (1.6 eV off, no better than no change), and oxynitrides, the interface's own dipole and the other properties are unchecked.", "properties": {"barrier for holes": {"bar": "missed, with an error in a change of 0.63 eV, where 0.5 was allowed and predicting no change gives 1.03", "least_change_taken_as_resolved": "0.65 eV"}}, "failed": {"barrier for electrons": "an error in a change of 1.63 eV, against a bar of 0.50 and 1.60 for predicting no change"}}, "known_limit": "Against 12 measured cases on GaN and SiC, ten of this method's conduction edges were within about 0.8 eV, as often high as low. MgO's was about 3 eV too low, and that of an oxide of Al and Ti 1.5 eV too high. So a change in the barrier for electrons between insulators was no better than predicting none.", "caveats": ["By our own rule, a cell is partly crystallised if its cations' strongest Bragg peak is over half a perfect crystal's. Glassy ones have 0.15 to 0.4 of it, and some lie between.", "The hybrid's gaps of these glasses can miss those of real films by about 2 eV either way. Silica's is 9.9 eV against a measured 8.9 (Afanas'ev and Stesmans, 2000), and MgO's barriers on GaN are 2.3 eV for holes and 0.1 for electrons, against a measured 1.2 and 2.8 (Supardan and colleagues, 2019)."], "quench_ps": 13.8, "partly_crystallised": false, "strongest_bragg_peak_of_the_cations": 0.306, "barriers_ev": {"electrons": -0.273, "holes": 1.142}, "r2scan_gap_at_one_k_point_ev": 1.91, "largest_force_left_ev_angstrom": 0.044, "structure_from_learned_potential": {"lattice_angstrom": [[9.228, 5.328, 0.0], [-9.228, 5.328, 0.0], [0.0, 0.0, 45.969]], "sites_fractional": [["Si", 0.9973, 0.4956, 0.5949], ["Si", 0.1601, 0.831, 0.5979], ["Si", 0.998, 0.002, 0.5963], ["Si", 0.17, 0.3344, 0.5947], ["Si", 0.3253, 0.6655, 0.5964], ["Si", 0.3313, 0.1651, 0.5956], ["Si", 0.4997, 0.5006, 0.597], ["Si", 0.6618, 0.8335, 0.5989], ["Si", 0.4933, 0.9969, 0.5985], ["Si", 0.6653, 0.3375, 0.5967], ["Si", 0.8319, 0.6726, 0.5959], ["Si", 0.8332, 0.167, 0.5936], ["C", 0.1616, 0.6663, 0.5823], ["C", 0.3295, 0.9975, 0.5833], ["C", 0.1658, 0.1659, 0.5822], ["C", 0.3344, 0.5028, 0.5828], ["C", 0.4958, 0.8328, 0.5839], ["C", 0.4975, 0.3334, 0.5826], ["C", 0.6634, 0.6682, 0.5831], ["C", 0.8294, 0.9975, 0.5826], ["C", 0.6623, 0.166, 0.5835], ["C", 0.8323, 0.5029, 0.5828], ["C", 0.9986, 0.836, 0.5827], ["C", 0.0016, 0.3323, 0.5811], ["Si", 0.1659, 0.6671, 0.5414], ["Si", 0.3328, 0.9992, 0.5419], ["Si", 0.1664, 0.1662, 0.5411], ["Si", 0.334, 0.501, 0.5415], ["Si", 0.4995, 0.8335, 0.5422], ["Si", 0.4997, 0.3334, 0.5415], ["Si", 0.6658, 0.6671, 0.5418], ["Si", 0.8322, 0.9987, 0.5415], ["Si", 0.6649, 0.1661, 0.5418], ["Si", 0.8331, 0.5008, 0.5415], ["Si", 1.0, 0.8337, 0.5416], ["Si", 0.0006, 0.3333, 0.5406], ["C", 0.1667, 0.5, 0.5278], ["C", 0.3333, 0.8333, 0.5278], ["C", 0.1667, 1.0, 0.5278], ["C", 0.3333, 0.3333, 0.5278], ["C", 0.5, 0.6667, 0.5278], ["C", 0.5, 0.1667, 0.5278], ["C", 0.6667, 0.5, 0.5278], ["C", 0.8333, 0.8333, 0.5278], ["C", 0.6667, 1.0, 0.5278], ["C", 0.8333, 0.3333, 0.5278], ["C", 0.0, 0.6667, 0.5278], ["C", 0.0, 0.1667, 0.5278], ["Si", 0.1667, 0.5, 0.4866], ["Si", 0.3333, 0.8333, 0.4866], ["Si", 0.1667, 1.0, 0.4866], ["Si", 0.3333, 0.3333, 0.4866], ["Si", 0.5, 0.6667, 0.4866], ["Si", 0.5, 0.1667, 0.4866], ["Si", 0.6667, 0.5, 0.4866], ["Si", 0.8333, 0.8333, 0.4866], ["Si", 0.6667, 1.0, 0.4866], ["Si", 0.8333, 0.3333, 0.4866], ["Si", 0.0, 0.6667, 0.4866], ["Si", 0.0, 0.1667, 0.4866], ["C", 0.1667, 0.6667, 0.4729], ["C", 0.3333, 0.0, 0.4729], ["C", 0.1667, 0.1667, 0.4729], ["C", 0.3333, 0.5, 0.4729], ["C", 0.5, 0.8333, 0.4729], ["C", 0.5, 0.3333, 0.4729], ["C", 0.6667, 0.6667, 0.4729], ["C", 0.8333, 0.0, 0.4729], ["C", 0.6667, 0.1667, 0.4729], ["C", 0.8333, 0.5, 0.4729], ["C", 0.0, 0.8333, 0.4729], ["C", 0.0, 0.3333, 0.4729], ["Si", 0.1667, 0.6667, 0.4318], ["Si", 0.3333, 0.0, 0.4318], ["Si", 0.1667, 0.1667, 0.4318], ["Si", 0.3333, 0.5, 0.4318], ["Si", 0.5, 0.8333, 0.4318], ["Si", 0.5, 0.3333, 0.4318], ["Si", 0.6667, 0.6667, 0.4318], ["Si", 0.8333, 0.0, 0.4318], ["Si", 0.6667, 0.1667, 0.4318], ["Si", 0.8333, 0.5, 0.4318], ["Si", 0.0, 0.8333, 0.4318], ["Si", 0.0, 0.3333, 0.4318], ["C", 1.0, 0.5, 0.4182], ["C", 0.1667, 0.8333, 0.4182], ["C", 0.0, 0.0, 0.4182], ["C", 0.1667, 0.3333, 0.4182], ["C", 0.3333, 0.6667, 0.4182], ["C", 0.3333, 0.1667, 0.4182], ["C", 0.5, 0.5, 0.4182], ["C", 0.6667, 0.8333, 0.4182], ["C", 0.5, 1.0, 0.4182], ["C", 0.6667, 0.3333, 0.4182], ["C", 0.8333, 0.6667, 0.4182], ["C", 0.8333, 0.1667, 0.4182], ["Si", 1.0, 0.5, 0.3771], ["Si", 0.1667, 0.8333, 0.3771], ["Si", 0.0, 0.0, 0.3771], ["Si", 0.1667, 0.3333, 0.3771], ["Si", 0.3333, 0.6667, 0.3771], ["Si", 0.3333, 0.1667, 0.3771], ["Si", 0.5, 0.5, 0.3771], ["Si", 0.6667, 0.8333, 0.3771], ["Si", 0.5, 1.0, 0.3771], ["Si", 0.6667, 0.3333, 0.3771], ["Si", 0.8333, 0.6667, 0.3771], ["Si", 0.8333, 0.1667, 0.3771], ["C", 0.1667, 0.6667, 0.3633], ["C", 0.3333, 0.0, 0.3633], ["C", 0.1667, 0.1667, 0.3633], ["C", 0.3333, 0.5, 0.3633], ["C", 0.5, 0.8333, 0.3633], ["C", 0.5, 0.3333, 0.3633], ["C", 0.6667, 0.6667, 0.3633], ["C", 0.8333, 0.0, 0.3633], ["C", 0.6667, 0.1667, 0.3633], ["C", 0.8333, 0.5, 0.3633], ["C", 0.0, 0.8333, 0.3633], ["C", 0.0, 0.3333, 0.3633], ["H", 0.1667, 0.6667, 0.3401], ["H", 0.3333, 0.0, 0.3401], ["H", 0.1667, 0.1667, 0.3401], ["H", 0.3333, 0.5, 0.3401], ["H", 0.5, 0.8333, 0.3401], ["H", 0.5, 0.3333, 0.3401], ["H", 0.6667, 0.6667, 0.3401], ["H", 0.8333, 0.0, 0.3401], ["H", 0.6667, 0.1667, 0.3401], ["H", 0.8333, 0.5, 0.3401], ["H", 0.0, 0.8333, 0.3401], ["H", 0.0, 0.3333, 0.3401], ["Si", 0.004, 0.5021, 0.0002], ["Si", 0.1709, 0.8374, 0.9992], ["Si", 0.0019, 0.9988, 0.0007], ["Si", 0.1725, 0.3402, 0.0009], ["Si", 0.3395, 0.6699, 0.9988], ["Si", 0.3409, 0.1702, 0.0005], ["Si", 0.5041, 0.5021, 0.9979], ["Si", 0.6707, 0.8354, 0.0], ["Si", 0.5071, 0.0029, 0.9998], ["Si", 0.67, 0.3369, 0.0008], ["Si", 0.8399, 0.6718, 0.9998], ["Si", 0.8401, 0.171, 0.0007], ["C", 0.171, 0.6695, 0.0131], ["C", 0.3385, 0.0028, 0.0135], ["C", 0.1706, 0.1694, 0.0128], ["C", 0.3391, 0.5036, 0.0133], ["C", 0.5043, 0.8354, 0.0138], ["C", 0.5038, 0.3371, 0.0138], ["C", 0.6705, 0.668, 0.0131], ["C", 0.8369, 0.0023, 0.0135], ["C", 0.6724, 0.1707, 0.0139], ["C", 0.8374, 0.5034, 0.0132], ["C", 0.0044, 0.8355, 0.0143], ["C", 0.0051, 0.3369, 0.0143], ["Si", 0.1677, 0.6673, 0.0543], ["Si", 0.3342, 0.0003, 0.0546], ["Si", 0.1674, 0.1671, 0.0546], ["Si", 0.3347, 0.501, 0.0545], ["Si", 0.5004, 0.8334, 0.0546], ["Si", 0.5005, 0.3341, 0.0548], ["Si", 0.6669, 0.6666, 0.0543], ["Si", 0.8335, 0.0001, 0.0548], ["Si", 0.6674, 0.1672, 0.0548], ["Si", 0.8341, 0.5008, 0.0547], ["Si", 0.0006, 0.8335, 0.0549], ["Si", 0.001, 0.3342, 0.0551], ["C", 0.1667, 0.5, 0.0683], ["C", 0.3333, 0.8333, 0.0683], ["C", 0.1667, 1.0, 0.0683], ["C", 0.3333, 0.3333, 0.0683], ["C", 0.5, 0.6667, 0.0683], ["C", 0.5, 0.1667, 0.0683], ["C", 0.6667, 0.5, 0.0683], ["C", 0.8333, 0.8333, 0.0683], ["C", 0.6667, 1.0, 0.0683], ["C", 0.8333, 0.3333, 0.0683], ["C", 0.0, 0.6667, 0.0683], ["C", 0.0, 0.1667, 0.0683], ["Si", 0.1667, 0.5, 0.1095], ["Si", 0.3333, 0.8333, 0.1095], ["Si", 0.1667, 1.0, 0.1095], ["Si", 0.3333, 0.3333, 0.1095], ["Si", 0.5, 0.6667, 0.1095], ["Si", 0.5, 0.1667, 0.1095], ["Si", 0.6667, 0.5, 0.1095], ["Si", 0.8333, 0.8333, 0.1095], ["Si", 0.6667, 1.0, 0.1095], ["Si", 0.8333, 0.3333, 0.1095], ["Si", 0.0, 0.6667, 0.1095], ["Si", 0.0, 0.1667, 0.1095], ["C", 0.1667, 0.6667, 0.1233], ["C", 0.3333, 0.0, 0.1233], ["C", 0.1667, 0.1667, 0.1233], ["C", 0.3333, 0.5, 0.1233], ["C", 0.5, 0.8333, 0.1233], ["C", 0.5, 0.3333, 0.1233], ["C", 0.6667, 0.6667, 0.1233], ["C", 0.8333, 0.0, 0.1233], ["C", 0.6667, 0.1667, 0.1233], ["C", 0.8333, 0.5, 0.1233], ["C", 0.0, 0.8333, 0.1233], ["C", 0.0, 0.3333, 0.1233], ["Si", 0.1667, 0.6667, 0.1643], ["Si", 0.3333, 0.0, 0.1643], ["Si", 0.1667, 0.1667, 0.1643], ["Si", 0.3333, 0.5, 0.1643], ["Si", 0.5, 0.8333, 0.1643], ["Si", 0.5, 0.3333, 0.1643], ["Si", 0.6667, 0.6667, 0.1643], ["Si", 0.8333, 0.0, 0.1643], ["Si", 0.6667, 0.1667, 0.1643], ["Si", 0.8333, 0.5, 0.1643], ["Si", 0.0, 0.8333, 0.1643], ["Si", 0.0, 0.3333, 0.1643], ["C", 1.0, 0.5, 0.1779], ["C", 0.1667, 0.8333, 0.1779], ["C", 0.0, 0.0, 0.1779], ["C", 0.1667, 0.3333, 0.1779], ["C", 0.3333, 0.6667, 0.1779], ["C", 0.3333, 0.1667, 0.1779], ["C", 0.5, 0.5, 0.1779], ["C", 0.6667, 0.8333, 0.1779], ["C", 0.5, 1.0, 0.1779], ["C", 0.6667, 0.3333, 0.1779], ["C", 0.8333, 0.6667, 0.1779], ["C", 0.8333, 0.1667, 0.1779], ["Si", 1.0, 0.5, 0.2191], ["Si", 0.1667, 0.8333, 0.2191], ["Si", 0.0, 0.0, 0.2191], ["Si", 0.1667, 0.3333, 0.2191], ["Si", 0.3333, 0.6667, 0.2191], ["Si", 0.3333, 0.1667, 0.2191], ["Si", 0.5, 0.5, 0.2191], ["Si", 0.6667, 0.8333, 0.2191], ["Si", 0.5, 1.0, 0.2191], ["Si", 0.6667, 0.3333, 0.2191], ["Si", 0.8333, 0.6667, 0.2191], ["Si", 0.8333, 0.1667, 0.2191], ["C", 0.1667, 0.6667, 0.2328], ["C", 0.3333, 0.0, 0.2328], ["C", 0.1667, 0.1667, 0.2328], ["C", 0.3333, 0.5, 0.2328], ["C", 0.5, 0.8333, 0.2328], ["C", 0.5, 0.3333, 0.2328], ["C", 0.6667, 0.6667, 0.2328], ["C", 0.8333, 0.0, 0.2328], ["C", 0.6667, 0.1667, 0.2328], ["C", 0.8333, 0.5, 0.2328], ["C", 0.0, 0.8333, 0.2328], ["C", 0.0, 0.3333, 0.2328], ["H", 0.1667, 0.6667, 0.2561], ["H", 0.3333, 0.0, 0.2561], ["H", 0.1667, 0.1667, 0.2561], ["H", 0.3333, 0.5, 0.2561], ["H", 0.5, 0.8333, 0.2561], ["H", 0.5, 0.3333, 0.2561], ["H", 0.6667, 0.6667, 0.2561], ["H", 0.8333, 0.0, 0.2561], ["H", 0.6667, 0.1667, 0.2561], ["H", 0.8333, 0.5, 0.2561], ["H", 0.0, 0.8333, 0.2561], ["H", 0.0, 0.3333, 0.2561], ["O", 0.8416, 0.1787, 0.6291], ["N", 0.4851, 0.9956, 0.6373], ["Zr", 0.4893, 0.2973, 0.8286], ["Sc", 0.1326, 0.6204, 0.7676], ["O", 0.9825, 0.2126, 0.8437], ["Sc", 0.7885, 0.0675, 0.8243], ["O", 0.3435, 0.3243, 0.9135], ["N", 0.1832, 0.2446, 0.7517], ["Sc", 0.3477, 0.0033, 0.9391], ["O", 0.5214, 0.5736, 0.7543], ["O", 0.2439, 0.5561, 0.8496], ["O", 0.5245, 0.1625, 0.9139], ["Sc", 0.6826, 0.6739, 0.939], ["O", 0.8516, 0.1851, 0.9651], ["Sc", 0.0929, 0.6353, 0.6576], ["O", 0.8527, 0.0793, 0.6794], ["Sc", 0.22, 0.1691, 0.8855], ["N", 0.0517, 0.1888, 0.9082], ["Sc", 0.163, 0.6657, 0.9412], ["O", 0.5544, 0.0806, 0.7382], ["Sc", 0.2121, 0.4672, 0.7063], ["O", 0.3088, 0.8203, 0.7714], ["O", 0.8961, 0.0435, 0.7374], ["O", 0.8247, 0.6882, 0.6318], ["O", 0.0377, 0.7021, 0.9047], ["N", 0.3439, 0.6684, 0.9614], ["O", 0.0492, 0.4494, 0.6841], ["Sc", 0.9689, 0.2029, 0.7677], ["N", 0.598, 0.8522, 0.7222], ["O", 0.6726, 0.8331, 0.9642], ["N", 0.3328, 0.3353, 0.8103], ["N", 0.1507, 0.8262, 0.6355], ["Zr", 0.1258, 0.1139, 0.7125], ["O", 0.1848, 0.3335, 0.6305], ["Sc", 0.416, 0.862, 0.7309], ["Sc", 0.8833, 0.4288, 0.7119], ["Sc", 0.6636, 0.5103, 0.7652], ["O", 0.3164, 0.8643, 0.85], ["N", 0.5062, 0.4991, 0.9606], ["O", 0.1333, 0.964, 0.7977], ["Sc", 0.677, 0.1785, 0.6499], ["O", 0.0045, 0.9944, 0.9648], ["Sc", 0.3148, 0.4499, 0.7694], ["N", 0.1648, 0.2762, 0.686], ["O", 0.1158, 0.4256, 0.7897], ["O", 0.5261, 0.422, 0.688], ["Sc", 0.7465, 0.8614, 0.7578], ["Sc", 0.5526, 0.6418, 0.7116], ["O", 0.3463, 0.1757, 0.964], ["Sc", 0.0125, 0.3436, 0.935], ["Zr", 0.3445, 0.3183, 0.6615], ["Sc", 0.6077, 0.2011, 0.7776], ["O", 0.9998, 0.4766, 0.6301], ["N", 0.3204, 0.1372, 0.6931], ["Sc", 0.5105, 0.837, 0.939], ["Sc", 0.1581, 0.1664, 0.9439], ["O", 0.7984, 0.2227, 0.7981], ["N", 0.1735, 0.5229, 0.9124], ["Sc", 0.687, 0.7997, 0.8782], ["Sc", 0.2821, 0.161, 0.78], ["O", 0.8872, 0.2822, 0.7389], ["Sc", 0.528, 0.2568, 0.7145], ["Sc", 0.8806, 0.4494, 0.8159], ["O", 0.3905, 0.5904, 0.6842], ["Sc", 0.8882, 0.1702, 0.8835], ["Zr", 0.3514, 0.5177, 0.9291], ["Sc", 0.9048, 0.7129, 0.7183], ["N", 0.6575, 0.8348, 0.6367], ["O", 0.2764, 0.583, 0.7428], ["Zr", 0.838, 0.8939, 0.6616], ["N", 0.5314, 0.689, 0.91], ["O", 0.4808, 0.2786, 0.7561], ["O", 0.6833, 0.5068, 0.9096], ["N", 0.6799, 0.4062, 0.803], ["Zr", 0.3065, 0.9815, 0.6603], ["O", 0.3058, 0.6628, 0.6322], ["Sc", 0.0133, 0.2789, 0.6565], ["O", 0.1726, 0.3434, 0.9643], ["O", 0.8507, 0.6875, 0.964], ["Zr", 0.7047, 0.5214, 0.6593], ["O", 0.3971, 0.1731, 0.8649], ["O", 0.0245, 0.6207, 0.7333], ["O", 0.3265, 0.1614, 0.6321], ["O", 0.9931, 0.0075, 0.632], ["O", 0.1842, 0.0236, 0.9153], ["O", 0.7003, 0.2391, 0.6918], ["O", 0.0312, 0.6578, 0.8027], ["O", 0.0062, 0.9075, 0.6975], ["Zr", 0.4734, 0.0107, 0.8771], ["O", 0.8751, 0.4788, 0.8573], ["Sc", 0.1727, 0.3822, 0.8291], ["Sc", 0.2178, 0.6748, 0.8784], ["N", 0.5188, 0.0083, 0.9629], ["O", 0.0069, 0.4959, 0.9644], ["O", 0.9, 0.5835, 0.6802], ["O", 0.8362, 0.2783, 0.9104], ["N", 0.3668, 0.8608, 0.9082], ["Sc", 0.4642, 0.7862, 0.6582], ["Sc", 0.6881, 0.189, 0.9424], ["Sc", 0.9223, 0.8133, 0.8019], ["O", 0.725, 0.4606, 0.7283], ["O", 0.5022, 0.4888, 0.633], ["O", 0.3246, 0.8325, 0.6878], ["N", 0.1691, 0.8425, 0.9622], ["N", 0.6698, 0.3495, 0.6341], ["N", 0.8318, 0.7297, 0.7612], ["Sc", 0.0093, 0.8411, 0.9351], ["O", 0.736, 0.7058, 0.6891], ["N", 0.4356, 0.1157, 0.8056], ["Zr", 0.8468, 0.6151, 0.8819], ["O", 0.6655, 0.3358, 0.9648], ["Sc", 0.2693, 0.8926, 0.8088], ["Sc", 0.7461, 0.0851, 0.7159], ["Sc", 0.5257, 0.3477, 0.9338], ["N", 0.8397, 0.9606, 0.7964], ["N", 0.6769, 0.9948, 0.8678], ["O", 0.8361, 0.8027, 0.9073], ["O", 0.7942, 0.7221, 0.8511]]}, "structure_after_r2scan": {"lattice_angstrom": [[9.228, 5.328, 0.0], [-9.228, 5.328, 0.0], [0.0, 0.0, 45.969]], "sites_fractional": [["Si", 0.9971, 0.4961, 0.5951], ["Si", 0.1573, 0.8288, 0.5973], ["Si", 0.995, 0.0004, 0.5964], ["Si", 0.1684, 0.3337, 0.5949], ["Si", 0.3249, 0.6644, 0.597], ["Si", 0.3298, 0.1662, 0.5958], ["Si", 0.498, 0.499, 0.5968], ["Si", 0.6594, 0.8313, 0.5985], ["Si", 0.4929, 0.9958, 0.5982], ["Si", 0.6648, 0.3359, 0.597], ["Si", 0.8302, 0.6715, 0.5957], ["Si", 0.8316, 0.1662, 0.5933], ["C", 0.1618, 0.6653, 0.5823], ["C", 0.3286, 0.9979, 0.5837], ["C", 0.1637, 0.1651, 0.5824], ["C", 0.333, 0.5018, 0.583], ["C", 0.4942, 0.8316, 0.5837], ["C", 0.4969, 0.3326, 0.5827], ["C", 0.6617, 0.6665, 0.5829], ["C", 0.8277, 0.9968, 0.5825], ["C", 0.6614, 0.1652, 0.5833], ["C", 0.8317, 0.5023, 0.5829], ["C", 0.9966, 0.8352, 0.5825], ["C", 0.0003, 0.3319, 0.5813], ["Si", 0.166, 0.6668, 0.5415], ["Si", 0.3326, 0.9993, 0.542], ["Si", 0.1659, 0.1659, 0.5413], ["Si", 0.3338, 0.5008, 0.5416], ["Si", 0.4991, 0.8332, 0.5421], ["Si", 0.4996, 0.3333, 0.5416], ["Si", 0.6654, 0.6667, 0.5418], ["Si", 0.832, 0.9984, 0.5415], ["Si", 0.6647, 0.1658, 0.5417], ["Si", 0.833, 0.5006, 0.5416], ["Si", 0.9995, 0.8337, 0.5415], ["Si", 0.0007, 0.3332, 0.5408], ["C", 0.1667, 0.5, 0.5278], ["C", 0.3333, 0.8333, 0.5278], ["C", 0.1667, 1.0, 0.5278], ["C", 0.3333, 0.3333, 0.5278], ["C", 0.5, 0.6667, 0.5278], ["C", 0.5, 0.1667, 0.5278], ["C", 0.6667, 0.5, 0.5278], ["C", 0.8333, 0.8333, 0.5278], ["C", 0.6667, 1.0, 0.5278], ["C", 0.8333, 0.3333, 0.5278], ["C", 0.0, 0.6667, 0.5278], ["C", 0.0, 0.1667, 0.5278], ["Si", 0.1667, 0.5, 0.4866], ["Si", 0.3333, 0.8333, 0.4866], ["Si", 0.1667, 1.0, 0.4866], ["Si", 0.3333, 0.3333, 0.4866], ["Si", 0.5, 0.6667, 0.4866], ["Si", 0.5, 0.1667, 0.4866], ["Si", 0.6667, 0.5, 0.4866], ["Si", 0.8333, 0.8333, 0.4866], ["Si", 0.6667, 1.0, 0.4866], ["Si", 0.8333, 0.3333, 0.4866], ["Si", 0.0, 0.6667, 0.4866], ["Si", 0.0, 0.1667, 0.4866], ["C", 0.1667, 0.6667, 0.4729], ["C", 0.3333, 0.0, 0.4729], ["C", 0.1667, 0.1667, 0.4729], ["C", 0.3333, 0.5, 0.4729], ["C", 0.5, 0.8333, 0.4729], ["C", 0.5, 0.3333, 0.4729], ["C", 0.6667, 0.6667, 0.4729], ["C", 0.8333, 0.0, 0.4729], ["C", 0.6667, 0.1667, 0.4729], ["C", 0.8333, 0.5, 0.4729], ["C", 0.0, 0.8333, 0.4729], ["C", 0.0, 0.3333, 0.4729], ["Si", 0.1667, 0.6667, 0.4318], ["Si", 0.3333, 0.0, 0.4318], ["Si", 0.1667, 0.1667, 0.4318], ["Si", 0.3333, 0.5, 0.4318], ["Si", 0.5, 0.8333, 0.4318], ["Si", 0.5, 0.3333, 0.4318], ["Si", 0.6667, 0.6667, 0.4318], ["Si", 0.8333, 0.0, 0.4318], ["Si", 0.6667, 0.1667, 0.4318], ["Si", 0.8333, 0.5, 0.4318], ["Si", 0.0, 0.8333, 0.4318], ["Si", 0.0, 0.3333, 0.4318], ["C", 1.0, 0.5, 0.4182], ["C", 0.1667, 0.8333, 0.4182], ["C", 0.0, 0.0, 0.4182], ["C", 0.1667, 0.3333, 0.4182], ["C", 0.3333, 0.6667, 0.4182], ["C", 0.3333, 0.1667, 0.4182], ["C", 0.5, 0.5, 0.4182], ["C", 0.6667, 0.8333, 0.4182], ["C", 0.5, 1.0, 0.4182], ["C", 0.6667, 0.3333, 0.4182], ["C", 0.8333, 0.6667, 0.4182], ["C", 0.8333, 0.1667, 0.4182], ["Si", 1.0, 0.5, 0.3771], ["Si", 0.1667, 0.8333, 0.3771], ["Si", 0.0, 0.0, 0.3771], ["Si", 0.1667, 0.3333, 0.3771], ["Si", 0.3333, 0.6667, 0.3771], ["Si", 0.3333, 0.1667, 0.3771], ["Si", 0.5, 0.5, 0.3771], ["Si", 0.6667, 0.8333, 0.3771], ["Si", 0.5, 1.0, 0.3771], ["Si", 0.6667, 0.3333, 0.3771], ["Si", 0.8333, 0.6667, 0.3771], ["Si", 0.8333, 0.1667, 0.3771], ["C", 0.1667, 0.6667, 0.3633], ["C", 0.3333, 0.0, 0.3633], ["C", 0.1667, 0.1667, 0.3633], ["C", 0.3333, 0.5, 0.3633], ["C", 0.5, 0.8333, 0.3633], ["C", 0.5, 0.3333, 0.3633], ["C", 0.6667, 0.6667, 0.3633], ["C", 0.8333, 0.0, 0.3633], ["C", 0.6667, 0.1667, 0.3633], ["C", 0.8333, 0.5, 0.3633], ["C", 0.0, 0.8333, 0.3633], ["C", 0.0, 0.3333, 0.3633], ["H", 0.1667, 0.6667, 0.3401], ["H", 0.3333, 0.0, 0.3401], ["H", 0.1667, 0.1667, 0.3401], ["H", 0.3333, 0.5, 0.3401], ["H", 0.5, 0.8333, 0.3401], ["H", 0.5, 0.3333, 0.3401], ["H", 0.6667, 0.6667, 0.3401], ["H", 0.8333, 0.0, 0.3401], ["H", 0.6667, 0.1667, 0.3401], ["H", 0.8333, 0.5, 0.3401], ["H", 0.0, 0.8333, 0.3401], ["H", 0.0, 0.3333, 0.3401], ["Si", 0.0021, 0.4988, 0.0002], ["Si", 0.1684, 0.8338, 0.9992], ["Si", 0.0001, 0.9961, 0.0004], ["Si", 0.1706, 0.3367, 0.0006], ["Si", 0.3383, 0.6666, 0.9987], ["Si", 0.3387, 0.1675, 0.0004], ["Si", 0.5025, 0.4992, 0.9978], ["Si", 0.6697, 0.8327, 0.9998], ["Si", 0.5058, 0.9997, 0.9998], ["Si", 0.6684, 0.3343, 0.0008], ["Si", 0.8384, 0.6691, 0.9997], ["Si", 0.8387, 0.1684, 0.0006], ["C", 0.1697, 0.6667, 0.0129], ["C", 0.3369, 0.0003, 0.0132], ["C", 0.1689, 0.1668, 0.0127], ["C", 0.3373, 0.5004, 0.0131], ["C", 0.5034, 0.8325, 0.0136], ["C", 0.5022, 0.3342, 0.0136], ["C", 0.6694, 0.6658, 0.0129], ["C", 0.8357, 0.9999, 0.0133], ["C", 0.6712, 0.1684, 0.0138], ["C", 0.8361, 0.501, 0.0131], ["C", 0.0028, 0.8333, 0.0141], ["C", 0.004, 0.3342, 0.0141], ["Si", 0.1674, 0.6668, 0.0543], ["Si", 0.3339, 0.9998, 0.0545], ["Si", 0.167, 0.1666, 0.0545], ["Si", 0.3343, 0.5004, 0.0544], ["Si", 0.5003, 0.8328, 0.0545], ["Si", 0.5002, 0.3337, 0.0547], ["Si", 0.6667, 0.6661, 0.0543], ["Si", 0.8333, 0.9996, 0.0547], ["Si", 0.6672, 0.1667, 0.0548], ["Si", 0.8338, 0.5004, 0.0546], ["Si", 0.0003, 0.8331, 0.0548], ["Si", 0.0008, 0.3337, 0.055], ["C", 0.1667, 0.5, 0.0683], ["C", 0.3333, 0.8333, 0.0683], ["C", 0.1667, 1.0, 0.0683], ["C", 0.3333, 0.3333, 0.0683], ["C", 0.5, 0.6667, 0.0683], ["C", 0.5, 0.1667, 0.0683], ["C", 0.6667, 0.5, 0.0683], ["C", 0.8333, 0.8333, 0.0683], ["C", 0.6667, 1.0, 0.0683], ["C", 0.8333, 0.3333, 0.0683], ["C", 0.0, 0.6667, 0.0683], ["C", 0.0, 0.1667, 0.0683], ["Si", 0.1667, 0.5, 0.1095], ["Si", 0.3333, 0.8333, 0.1095], ["Si", 0.1667, 1.0, 0.1095], ["Si", 0.3333, 0.3333, 0.1095], ["Si", 0.5, 0.6667, 0.1095], ["Si", 0.5, 0.1667, 0.1095], ["Si", 0.6667, 0.5, 0.1095], ["Si", 0.8333, 0.8333, 0.1095], ["Si", 0.6667, 1.0, 0.1095], ["Si", 0.8333, 0.3333, 0.1095], ["Si", 0.0, 0.6667, 0.1095], ["Si", 0.0, 0.1667, 0.1095], ["C", 0.1667, 0.6667, 0.1233], ["C", 0.3333, 0.0, 0.1233], ["C", 0.1667, 0.1667, 0.1233], ["C", 0.3333, 0.5, 0.1233], ["C", 0.5, 0.8333, 0.1233], ["C", 0.5, 0.3333, 0.1233], ["C", 0.6667, 0.6667, 0.1233], ["C", 0.8333, 0.0, 0.1233], ["C", 0.6667, 0.1667, 0.1233], ["C", 0.8333, 0.5, 0.1233], ["C", 0.0, 0.8333, 0.1233], ["C", 0.0, 0.3333, 0.1233], ["Si", 0.1667, 0.6667, 0.1643], ["Si", 0.3333, 0.0, 0.1643], ["Si", 0.1667, 0.1667, 0.1643], ["Si", 0.3333, 0.5, 0.1643], ["Si", 0.5, 0.8333, 0.1643], ["Si", 0.5, 0.3333, 0.1643], ["Si", 0.6667, 0.6667, 0.1643], ["Si", 0.8333, 0.0, 0.1643], ["Si", 0.6667, 0.1667, 0.1643], ["Si", 0.8333, 0.5, 0.1643], ["Si", 0.0, 0.8333, 0.1643], ["Si", 0.0, 0.3333, 0.1643], ["C", 1.0, 0.5, 0.1779], ["C", 0.1667, 0.8333, 0.1779], ["C", 0.0, 0.0, 0.1779], ["C", 0.1667, 0.3333, 0.1779], ["C", 0.3333, 0.6667, 0.1779], ["C", 0.3333, 0.1667, 0.1779], ["C", 0.5, 0.5, 0.1779], ["C", 0.6667, 0.8333, 0.1779], ["C", 0.5, 1.0, 0.1779], ["C", 0.6667, 0.3333, 0.1779], ["C", 0.8333, 0.6667, 0.1779], ["C", 0.8333, 0.1667, 0.1779], ["Si", 1.0, 0.5, 0.2191], ["Si", 0.1667, 0.8333, 0.2191], ["Si", 0.0, 0.0, 0.2191], ["Si", 0.1667, 0.3333, 0.2191], ["Si", 0.3333, 0.6667, 0.2191], ["Si", 0.3333, 0.1667, 0.2191], ["Si", 0.5, 0.5, 0.2191], ["Si", 0.6667, 0.8333, 0.2191], ["Si", 0.5, 1.0, 0.2191], ["Si", 0.6667, 0.3333, 0.2191], ["Si", 0.8333, 0.6667, 0.2191], ["Si", 0.8333, 0.1667, 0.2191], ["C", 0.1667, 0.6667, 0.2328], ["C", 0.3333, 0.0, 0.2328], ["C", 0.1667, 0.1667, 0.2328], ["C", 0.3333, 0.5, 0.2328], ["C", 0.5, 0.8333, 0.2328], ["C", 0.5, 0.3333, 0.2328], ["C", 0.6667, 0.6667, 0.2328], ["C", 0.8333, 0.0, 0.2328], ["C", 0.6667, 0.1667, 0.2328], ["C", 0.8333, 0.5, 0.2328], ["C", 0.0, 0.8333, 0.2328], ["C", 0.0, 0.3333, 0.2328], ["H", 0.1667, 0.6667, 0.2561], ["H", 0.3333, 0.0, 0.2561], ["H", 0.1667, 0.1667, 0.2561], ["H", 0.3333, 0.5, 0.2561], ["H", 0.5, 0.8333, 0.2561], ["H", 0.5, 0.3333, 0.2561], ["H", 0.6667, 0.6667, 0.2561], ["H", 0.8333, 0.0, 0.2561], ["H", 0.6667, 0.1667, 0.2561], ["H", 0.8333, 0.5, 0.2561], ["H", 0.0, 0.8333, 0.2561], ["H", 0.0, 0.3333, 0.2561], ["O", 0.8369, 0.1761, 0.6288], ["N", 0.4849, 0.9927, 0.6374], ["Zr", 0.4731, 0.2863, 0.8286], ["Sc", 0.1078, 0.6029, 0.7663], ["O", 0.9604, 0.2027, 0.8401], ["Sc", 0.7621, 0.0468, 0.8242], ["O", 0.3376, 0.3173, 0.9131], ["N", 0.1686, 0.2424, 0.7511], ["Sc", 0.3438, 0.9971, 0.9398], ["O", 0.5151, 0.5805, 0.7553], ["O", 0.2303, 0.551, 0.8492], ["O", 0.5187, 0.1548, 0.9141], ["Sc", 0.6799, 0.6675, 0.9389], ["O", 0.8488, 0.1812, 0.965], ["Sc", 0.0989, 0.6371, 0.6589], ["O", 0.825, 0.0668, 0.6791], ["Sc", 0.2137, 0.1582, 0.8854], ["N", 0.0463, 0.1818, 0.9061], ["Sc", 0.1614, 0.6596, 0.9417], ["O", 0.5277, 0.0546, 0.7377], ["Sc", 0.1667, 0.4195, 0.7117], ["O", 0.2806, 0.8046, 0.7711], ["O", 0.8162, 0.0294, 0.7464], ["O", 0.8212, 0.6864, 0.6315], ["O", 0.0354, 0.6921, 0.9038], ["N", 0.3429, 0.6634, 0.9611], ["O", 0.0419, 0.4406, 0.6832], ["Sc", 0.9556, 0.2161, 0.7668], ["N", 0.5452, 0.8248, 0.7092], ["O", 0.6703, 0.8277, 0.9639], ["N", 0.317, 0.3255, 0.8106], ["N", 0.1446, 0.8205, 0.6345], ["Zr", 0.1388, 0.1031, 0.7127], ["O", 0.1817, 0.333, 0.6309], ["Sc", 0.3703, 0.8279, 0.7277], ["Sc", 0.8782, 0.4295, 0.7102], ["Sc", 0.6472, 0.4971, 0.7657], ["O", 0.3064, 0.8591, 0.8501], ["N", 0.5025, 0.494, 0.9603], ["O", 0.107, 0.95, 0.7997], ["Sc", 0.6763, 0.1738, 0.6512], ["O", 0.0018, 0.9903, 0.9643], ["Sc", 0.3039, 0.4478, 0.7705], ["N", 0.1372, 0.2438, 0.686], ["O", 0.1074, 0.4216, 0.791], ["O", 0.5266, 0.4127, 0.6883], ["Sc", 0.7016, 0.8236, 0.764], ["Sc", 0.5261, 0.6184, 0.7095], ["O", 0.3416, 0.1709, 0.9638], ["Sc", 0.0083, 0.338, 0.9352], ["Zr", 0.3363, 0.3266, 0.6629], ["Sc", 0.5782, 0.1801, 0.7766], ["O", 0.0026, 0.4801, 0.6303], ["N", 0.321, 0.1306, 0.6924], ["Sc", 0.5088, 0.8313, 0.9391], ["Sc", 0.1541, 0.1608, 0.9433], ["O", 0.7781, 0.203, 0.7944], ["N", 0.171, 0.5168, 0.9123], ["Sc", 0.687, 0.7911, 0.8773], ["Sc", 0.2574, 0.1482, 0.7814], ["O", 0.965, 0.3485, 0.7379], ["Sc", 0.5223, 0.2471, 0.7145], ["Sc", 0.8615, 0.4269, 0.8157], ["O", 0.3516, 0.5216, 0.6853], ["Sc", 0.8824, 0.1724, 0.882], ["Zr", 0.3493, 0.5126, 0.9287], ["Sc", 0.8885, 0.7081, 0.7189], ["N", 0.6509, 0.8305, 0.6362], ["O", 0.2686, 0.5804, 0.7421], ["Zr", 0.8277, 0.8901, 0.6617], ["N", 0.5303, 0.6834, 0.909], ["O", 0.4574, 0.2639, 0.7553], ["O", 0.6769, 0.4963, 0.9101], ["N", 0.6601, 0.3872, 0.8027], ["Zr", 0.3011, 0.9815, 0.6574], ["O", 0.3096, 0.6631, 0.6328], ["Sc", 0.0076, 0.2746, 0.6557], ["O", 0.1695, 0.3374, 0.9638], ["O", 0.8477, 0.6828, 0.9638], ["Zr", 0.6983, 0.5181, 0.658], ["O", 0.3925, 0.1642, 0.8648], ["O", 0.0221, 0.6334, 0.7312], ["O", 0.3249, 0.166, 0.6323], ["O", 0.9844, 0.0037, 0.6323], ["O", 0.1796, 0.0158, 0.9154], ["O", 0.6936, 0.23, 0.6937], ["O", 0.0006, 0.6336, 0.8019], ["O", 0.9886, 0.9052, 0.7], ["Zr", 0.4668, 0.0027, 0.8778], ["O", 0.857, 0.4524, 0.8572], ["Sc", 0.1584, 0.3739, 0.83], ["Sc", 0.2111, 0.6708, 0.879], ["N", 0.5159, 0.002, 0.9627], ["O", 0.0046, 0.4913, 0.9643], ["O", 0.8908, 0.5794, 0.6802], ["O", 0.8325, 0.2737, 0.9108], ["N", 0.3613, 0.8532, 0.9085], ["Sc", 0.4661, 0.7928, 0.6595], ["Sc", 0.6841, 0.1842, 0.9427], ["Sc", 0.8961, 0.7826, 0.8053], ["O", 0.7171, 0.4419, 0.7312], ["O", 0.5003, 0.4873, 0.633], ["O", 0.2918, 0.8141, 0.6851], ["N", 0.1644, 0.8359, 0.962], ["N", 0.6695, 0.3441, 0.6343], ["N", 0.8142, 0.7186, 0.7621], ["Sc", 0.005, 0.8343, 0.9348], ["O", 0.721, 0.6971, 0.6893], ["N", 0.4099, 0.1021, 0.8048], ["Zr", 0.8402, 0.5958, 0.8825], ["O", 0.6621, 0.3312, 0.9648], ["Sc", 0.2475, 0.8789, 0.8091], ["Sc", 0.6992, 0.0446, 0.7143], ["Sc", 0.5186, 0.3394, 0.9342], ["N", 0.7673, 0.8843, 0.805], ["N", 0.6704, 0.9909, 0.8682], ["O", 0.832, 0.7906, 0.9065], ["O", 0.7923, 0.6993, 0.851]]}, "definitions": "The barrier for holes is the channel's valence edge less the insulator's, and that for electrons is the insulator's conduction edge less the channel's. By our own rule, the glass's valence edge passes over one filled level for every 20 anions, which in oxides usually puts it 0.2 to 0.7 eV under the highest, and with nitrogen can put it further. Its conduction edge passes over up to as many empty levels that are spread over fewer than ten atoms.", "run_times": ["r²SCAN and HSE06 on the channel's crystal (8 atoms): 8 s on 16 vCPUs (Intel Xeon).", "melt, quench and vibrations of the glass with PET-MAD, 6 runs (108 atoms): 1,032 to 2,112 s each on 4 vCPUs (AMD EPYC, Intel Xeon).", "r²SCAN relaxation of the glass in the DFT code, 6 runs (108 atoms): 153 to 685 s each on 16 vCPUs (Intel Xeon).", "levels of the glass in the DFT code, once with HSE06 and twice with dielectric-dependent PBE0, 6 runs (108 atoms): 438 to 894 s each on 16 vCPUs (Intel Xeon).", "melt and quench of the insulator on the channel with PET-MAD, 10 runs (286 atoms): 1,206 to 2,056 s each on 16 vCPUs (AMD EPYC, Intel Xeon).", "r²SCAN relaxation of the stack in the DFT code, 10 runs (382 atoms): 222 to 568 s each on 16 vCPUs (Intel Xeon)."]}